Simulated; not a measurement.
{"formula": "Ca5Au4", "space_group": "P2_1/c", "property": "plasma frequency and Fermi velocity", "method": {"name": "r²SCAN", "program": "The DFT code and BoltzTraP2 26.3.1", "known_error": "In our tests on 28 metals, its plasma frequencies missed the measured ones by 13% in the median and were mostly too high, most of all in the magnets Fe and FeSn, at 1.7 and 2.6 times the measured."}, "notes": ["BoltzTraP2 interpolated the bands from 7056 irreducible k-points. The sums over the Fermi surface are at 300 K, without spin–orbit coupling. The plasma frequency is Drude's, unscreened. All electrons are taken to have one mean free path λ, which isn't calculated. Correlations that make electrons heavier are left out."], "structure": {"cell": {"a": 8.04, "b": 8.04, "c": 7.722, "beta": 109.2}, "sites": [["Ca", "2a", 0, 0, 0], ["Ca", "4e", 0.2564, 0.1712, 0.7523], ["Ca", "4e", 0.3074, 0.6784, 0.9302], ["Au", "4e", 0.0131, 0.631, 0.1288], ["Au", "4e", 0.4183, 0.0321, 0.1425]], "relaxed_in": "r²SCAN", "starting_structure": "a measured one from the Crystallography Open Database"}, "values": {"plasma_frequency_eV": 2.86, "rms_fermi_velocity_1e5_m_per_s": 3.98, "resistivity_times_mean_free_path_1e-16_ohm_m2": 26.1, "lowest_plasma_frequency_eV": 2.57, "highest_plasma_frequency_eV": 3.11, "resistivity_times_mean_free_path_along_best_axis_1e-16_ohm_m2": 23.6, "resistivity_times_mean_free_path_along_worst_axis_1e-16_ohm_m2": 30.7}, "ground_state": {"method": "r²SCAN", "program": "dft", "energy_above_hull_meV_per_atom": 0, "magnetic_order": "none"}, "notes_on_the_results": {"notes": ["The plasma frequency is 3.11 eV along b, 2.87 at 26° from a and 2.57 at 26° from the normal to the ab plane, with a root mean square of 2.86.", "The resistivity times λ is 23.6 × 10⁻¹⁶ Ω m² along b, 25.1 at 28° from a and 30.7 at 28° from the normal to the ab plane, with a harmonic mean of 26.1."]}, "run_times": {"this_property": ["r²SCAN single point with band energies, 22 runs (18 atoms, 96 k-points): from 21 s (bands at 52 k-points) to 6.4 min (bands at 784 k-points) on 16 vCPUs, summing to 32 min.", "BoltzTraP2, band interpolation and Boltzmann transport, 5 runs (18 atoms, 9 bands): from 2 s (52 irreducible k-points) to 26 s (2,483 irreducible k-points) on 4 vCPUs (Intel Xeon), summing to 41 s.", "BoltzTraP2, band interpolation and Boltzmann transport (18 atoms, 9 bands, 7,056 irreducible k-points): 1.9 min on 32 vCPUs (AMD EPYC).", "Together these used 9.5 vCPU-hours."]}}